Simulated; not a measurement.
{"guest": "P", "face": "CoSi₂(111)", "about": "P in place of Co, from the face inwards. That bears on whether it gathers at the face of a growing film of CoSi2, or is buried in it. The face was cut from the crystal with a = 5.35 Å, with Si outermost. ", "method": "Plane-wave PAW DFT in VASP 6.6.1, with its usual datasets at 450 eV. rev-vdW-DF2 made the structures, from the proposals of the learned potential PET-MAD. RPBE, BEEF-vdW and r²SCAN+rVV10 are single points on those, with all lengths scaled to each one's own lattice. The face is an ideal one, in a small cell with no other defect, and energies are electronic unless they say otherwise. The slab is Co16Si32, 10.7 Å thick with its lowest 12 atoms held, in a cell of 0.50 nm² by 24.3 Å. Its k-mesh is 3×3 for structures and 5×5 for energies, which are extrapolated from a Gaussian smearing of 0.2 eV, and have a dipole correction. The slab's runs have no spin, and each state was tested for a magnet from one start in rev-vdW-DF2. Against rev-vdW-DF2's, lengths are +0.7% in RPBE, +0.2% in BEEF-vdW, -0.7% in r²SCAN+rVV10. The guest is counted from PH3 less 3/2 H2, in the gas, and the atom that it replaces from ferromagnetic solid Co, which needn't be in equilibrium with this compound.", "search": "One Co atom was replaced in each of 2 of its planes. At each site, PET-MAD relaxed 32 starts up to 1.5 Å off the site, and DFT the lowest one or two that stayed within 2.4 Å of it and left the other atoms on theirs. Any structure in which whole planes of the film had slid was set aside, even if lower, since these values are for the unfaulted film. The guest may be lower between the atoms, on top of the face, or where a neighbour has filled the site, none of which is sought here, and nor is any barrier.", "known_errors": ["Our check against measurements, mostly quoted ones, had only lone atoms in pure metals, with no halogen and only two on a lattice site. It added the interstitials' zero-point energies. For the deepest H's energy against the enthalpy of solution in the bulk, in 14 cases (H), rev-vdW-DF2 was off by a mean 0.11 eV (24% of their mean size), and by 21% in the changes between them, which met our mark. The first figure is 42% in RPBE, 52% in BEEF-vdW and 23% in r²SCAN+rVV10. For the face's state against the deepest, beside the enthalpy of segregation, in 15 cases (C, S, Si and H), rev-vdW-DF2 was off by a mean 0.29 eV (23% of their mean size), and by 56% in the changes between them, which missed our mark. The first figure is 25% in RPBE, 25% in BEEF-vdW and 30% in r²SCAN+rVV10. Those on a lattice site were off by 0.70 eV (50%) and 0.75 eV (79%), against measurements that we had marked beforehand as weak.", "In random samples, the differences between a case's states and tops moved by a mean 0.01 eV (1% of their mean size) and at most 0.10 eV, in 174 cases, with two more k-points each way in rev-vdW-DF2. Lone atoms' formation energies then moved by a mean 0.01 eV (1% of their mean size) and at most 0.14 eV, in 171 cases. The Bader charges' grid wasn't tested.", "Our DFT code, a second code with its own datasets, differed on the energies between states and tops by a mean 0.02 eV (1% of their mean size) and at most 0.14 eV, in 122 cases, and in r²SCAN+rVV10 by a mean 0.02 eV (1% of their mean size) and at most 0.15 eV, in 122 cases. It didn't repeat the formation energies.", "On lattice sites, a larger slab moved those differences in rev-vdW-DF2 by a mean 0.11 eV (13% of their mean size) and at most 0.53 eV, in 18 cases, and the formation energies by a mean 0.09 eV (5% of their mean size) and at most 0.59 eV, in 20 cases.", "Between the atoms, a larger slab moved those differences in rev-vdW-DF2 by a mean 0.08 eV (4% of their mean size) and at most 0.37 eV, in 9 cases, and the formation energies by a mean 0.05 eV (4% of their mean size) and at most 0.20 eV, in 9 cases.", "With three times the starts, on the same potential, 1 of 119 states and 1 of 15 tops were new or over 0.05 eV lower."], "sites": [{"site_under_the_outermost_atoms_Å": 0.7, "the_guest_lies": "in the site", "formation_energy_eV": {"rev-vdW-DF2": 0.51, "RPBE": 0.94, "BEEF-vdW": 0.67, "r²SCAN+rVV10": 0.44, "range": "0.50 eV, 78% of their mean size", "signs": "agree"}, "energy_over_that_at_3.8_Å_eV": {"rev-vdW-DF2": -0.77, "RPBE": -0.71, "BEEF-vdW": -0.74, "r²SCAN+rVV10": -0.76, "range": "0.06 eV, 8% of their mean size", "signs": "agree"}, "in_rev-vdW-DF2": {"move_off_the_site_Å": 0.52, "height_over_the_clean_face's_outermost_atoms_Å": -0.17, "nearest_neighbours_Å": {"Si": [2.4, 2.4, 2.4, 2.58, 2.58, 2.58, 2.91]}, "bader_charge_e": -1.14, "largest_move_of_a_film_atom_Å": 0.26, "it_and_its_neighbours_Å": "P 0.00 0.00 -0.17; Si 0.00 2.37 0.18; Si -2.05 -1.19 0.18; Si 2.05 -1.19 0.18; Si 1.95 1.12 -1.43; Si 0.00 -2.25 -1.43; Si -1.95 1.12 -1.43; Si 0.00 0.00 -3.08"}}, {"site_under_the_outermost_atoms_Å": 3.8, "the_guest_lies": "in the site", "formation_energy_eV": {"rev-vdW-DF2": 1.27, "RPBE": 1.64, "BEEF-vdW": 1.42, "r²SCAN+rVV10": 1.2, "range": "0.44 eV, 32% of their mean size", "signs": "agree"}, "in_rev-vdW-DF2": {"move_off_the_site_Å": 0.13, "height_over_the_clean_face's_outermost_atoms_Å": -3.65, "nearest_neighbours_Å": {"Si": [2.48, 2.48, 2.48, 2.49, 2.5, 2.5, 2.53, 2.54]}, "bader_charge_e": -1.39, "largest_move_of_a_film_atom_Å": 0.34, "it_and_its_neighbours_Å": "P 0.00 0.00 -3.65; Si 2.03 -1.17 -2.84; Si 0.00 2.34 -2.84; Si -2.03 -1.17 -2.84; Si 2.01 1.16 -4.56; Si 0.00 -2.32 -4.56; Si -2.01 1.16 -4.56; Si 0.00 0.00 -1.12; Si 0.00 0.00 -6.19"}}], "run_times": ["rev-vdW-DF2 single points on a crystal at several volumes in VASP, 2 runs (2 to 3 atoms): 390 to 432 s each on 16 vCPUs (AMD EPYC).", "RPBE single points on a crystal at several volumes in VASP, 2 runs (2 to 3 atoms): 37 to 76 s each on 16 vCPUs (AMD EPYC).", "BEEF-vdW single points on a crystal at several volumes in VASP, 2 runs (2 to 3 atoms): 399 to 445 s each on 16 vCPUs (AMD EPYC).", "r²SCAN+rVV10 single points on a crystal at several volumes in VASP, 2 runs (2 to 3 atoms): 148 to 214 s each on 16 vCPUs (AMD EPYC).", "a search with the learned potential PET-MAD, 3 runs (48 atoms): 49 to 71 s each on 16 vCPUs (AMD EPYC).", "rev-vdW-DF2 relaxation of a slab in VASP, with the learned potential PET-MAD choosing the steps, 5 runs (48 atoms): 242 to 375 s each on 16 vCPUs (AMD EPYC, Intel Xeon).", "rev-vdW-DF2 single point on a slab in VASP, with Bader's charges by critic2, 3 runs (48 atoms): 322 to 617 s each on 16 vCPUs (AMD EPYC).", "RPBE, BEEF-vdW and r²SCAN+rVV10 single points on a slab in VASP, 3 runs (48 atoms): 1,640 to 1,762 s each on 16 vCPUs (AMD EPYC, Intel Xeon).", "rev-vdW-DF2 test for spin in VASP, 3 runs (48 atoms): 401 to 739 s each on 16 vCPUs (AMD EPYC, Intel Xeon).", "rev-vdW-DF2 relaxation of a molecule, and its single points in four functionals, in VASP, 2 runs (2 to 4 atoms): 132 to 197 s each on 16 vCPUs (AMD EPYC)."]}